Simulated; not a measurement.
{"formula": "CuSbS2", "space_group": "Pnma", "property": "refractive index and optical absorption", "method": {"name": "r²SCAN+rVV10 by independent particles, moved to HSE06's gap, without excitons, local fields, phonons or spin–orbit coupling", "program": "dft", "known_error": "In our tests on 54 crystals with direct gaps over 1.2 eV, it missed the refractive index measured below the gap by 3% on average, while Abbe numbers were about a quarter too high, and absorption near the edge was often only half the measured."}, "notes": ["Local fields would lower the index and the absorption most for light polarised perpendicular to its layers. In our tests on four layered semiconductors, that index less the one within the layers was 0.2 to 0.6 too high, so a large birefringence may be half the real one, and a small one many times too small or of the wrong sign. If p, d or f levels of Sb form a band edge, spin–orbit coupling mixes them, which can brighten a weak or forbidden transition, though not one that parity forbids, and can shrink the spread between polarisations.", "The onsets share the error of HSE06's gap. In our tests on 80 compounds of Cu or Ag, HSE06 missed the measured gap by 0.35 eV on average, and was usually too narrow.", "Coordinates of k are in the reciprocal axes of the conventional cell.", "The remaining notes are on the crystal's structure and ground state.", "r²SCAN+rVV10 puts Cu's and Ag's filled d levels too high, so such a compound's gap is typically 0.6 to 1.1 eV too narrow, and can close."], "caution": "Some of these results are doubtful; see the notes after them.", "values": {"refractive_index_at_long_wavelengths": 3.35, "electronic_permittivity": 11.2, "refractive_index_at_589_nm": 4.05, "refractive_index_at_589_nm_by_polarisation": {"along a": 4.04, "along b": 3.95, "along c": 4.16}, "birefringence_at_long_wavelengths": 0.137, "birefringence_at_589_nm": 0.211, "abbe_number": null, "onset_of_direct_absorption_at_1_per_μm_eV": 1.73, "onset_above_band_gap_eV": 0.11, "onset_of_direct_absorption_at_10_per_μm_eV": 2.38, "direct_absorption_at_589_nm_per_μm": 7.4, "efficiency_of_an_ideal_solar_cell_0.5_μm_thick_by_direct_absorption_percent": 26.4}, "structure": {"cell": {"a": 6.045, "b": 3.772, "c": 14.41}, "sites": [["Cu", "4c", 0.2458, 0.25, 0.1736], ["Sb", "4c", 0.2738, 0.25, 0.9364], ["S", "4c", 0.1216, 0.25, 0.3224], ["S", "4c", 0.378, 0.25, 0.5986]], "relaxed_in": "r²SCAN+rVV10", "starting_structure": "a measured one from the Crystallography Open Database"}, "measured": ["The measured optical gap is 1.4 eV, taken as an indirect edge, at an unstated temperature, by diffuse reflectance, on a powder, taken here to be of the form with space group Pnma (Takei et al., Thin Solid Films, 2014).", "A measured optical gap includes the effect of vibrations, which usually narrow it, by as much as 1 eV in the widest gaps. The exciton's binding lowers it too, and only some calculations include that. It can lie above a calculated one where the gap is indirect or forbidden, or where it is read from a Tauc plot, which depends on the kind of transition that is assumed."], "ground_state": {"method": "r²SCAN+rVV10", "program": "dft", "energy_above_hull_meV_per_atom": 2, "magnetic_order": "none"}, "notes_on_the_results": {"notes": ["Every transition is moved up by 0.63 eV, which makes the least direct gap 1.68 eV, as in HSE06. The band gap in HSE06 is 1.62 eV, and without phonons nothing is absorbed between the two.", "The transition across r²SCAN+rVV10's least direct gap, at a point near k = (0.13, 0, 0), is weak: its Kane energy 2|p|²/m is 0.14 eV, as a mean over polarisations (0.00 along a, 0.00 along b and 0.42 along c). The first transition at that point whose mean Kane energy is 1 eV or more lies 0.95 eV higher.", "Some polarisation reaches 1 per μm at 1.72 eV, and at 1.80 eV all of them do, a spread of 0.09 eV. By axis, it is first reached at 1.80 eV along a, 1.72 eV along b and 1.72 eV along c.", "Up to 9 eV, the mean ε₂, smoothed, has a peak of 17 at 3.1 eV.", "Light of 589 nm lies above the direct gap, so the index there is the real part of a complex one, which we haven't tested and which can change fast with the wavelength. The mean index rises by 0.8031 from 656 to 486 nm, for an Abbe number of 3.8, which doesn't count, since the crystal absorbs at or near those wavelengths.", "Sunlight (AM1.5G) offers 24.8 mA/cm² above the band gap of 1.62 eV, of which a film 500 nm thick on a mirror, with no reflection at its front, absorbs 21.7 by direct transitions. With only the radiative loss of a perfect absorber with that gap, a film's efficiency would be 26.4%.", "The remaining notes are on the crystal's structure and ground state.", "Learned potentials relaxed some other structures of this formula and put them higher, and DFT didn't calculate them, so one may still be lower."]}, "run_times": {"this_property": ["HSE06 single point with band energies (16 atoms, 64 k-points, bands at 4 k-points): 49 s on 16 vCPUs (AMD EPYC).", "r²SCAN+rVV10 single point with independent-particle optics, 2 runs (16 atoms, 48 k-points): 39 s (1 k-point for the optics, 23 empty bands) and 10 min (63 empty bands) on 4 vCPUs (Intel Xeon).", "Together these used 56 vCPU-minutes."]}}